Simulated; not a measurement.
{"formula": "CsAg2SnCl8", "space_group": "P-1", "property": "refractive index and optical absorption", "method": {"name": "r²SCAN+rVV10 by independent particles, moved to HSE06's gap, without excitons, local fields, phonons or spin–orbit coupling", "program": "dft", "known_error": "We have no test on magnets, and in our tests on 54 other crystals with direct gaps over 1.2 eV, it missed the refractive index measured below the gap by 3% on average."}, "notes": ["The onsets share the error of HSE06's gap. We have no test on such magnets, and in our tests on 44 magnetic insulators of 3d metals HSE06 missed the measured gap by 0.7 eV on average.", "The remaining notes are on the crystal's structure and ground state.", "r²SCAN+rVV10 can choose the wrong magnetic order, or give one to a crystal that really has none."], "caution": "Some of these results are doubtful; see the notes after them.", "values": {"refractive_index_at_long_wavelengths": 2.85, "electronic_permittivity": 9.1, "refractive_index_at_589_nm": 1.46, "refractive_index_at_589_nm_by_polarisation": {"at 14° from b": 0.69, "at 30° from c": 1.83, "at 27° from a": 1.86}, "birefringence_at_long_wavelengths": 2.353, "birefringence_at_589_nm": 1.172, "abbe_number": null, "onset_of_direct_absorption_at_1_per_μm_eV": 0.74, "onset_above_band_gap_eV": 0.0, "onset_of_direct_absorption_at_10_per_μm_eV": 0.77, "direct_absorption_at_589_nm_per_μm": 5.7, "efficiency_of_an_ideal_solar_cell_0.5_μm_thick_by_direct_absorption_percent": 24.6}, "structure": {"cell": {"a": 6.46, "b": 6.614, "c": 7.974, "alpha": 82.83, "beta": 84.72, "gamma": 86.81}, "sites": [["Cs", "1a", 0, 0, 0], ["Ag", "2i", 0.4632, 0.5151, 0.2098], ["Sn", "1g", 0, 0.5, 0.5], ["Cl", "2i", 0.0797, 0.547, 0.7866], ["Cl", "2i", 0.1947, 0.796, 0.3815], ["Cl", "2i", 0.3238, 0.2871, 0.4717], ["Cl", "2i", 0.4836, 0.2206, 0.0314]], "relaxed_in": "r²SCAN+rVV10", "starting_structure": "a calculated one from the Alexandria database"}, "ground_state": {"method": "r²SCAN+rVV10", "program": "dft", "energy_above_hull_meV_per_atom": 51, "magnetic_order": "antiferromagnetic"}, "notes_on_the_results": {"notes": ["Every transition is moved up by 0.54 eV, which makes the least direct gap 0.74 eV, as in HSE06. That is also its band gap.", "The transition across r²SCAN+rVV10's least direct gap is weak: its Kane energy 2|p|²/m is 0.17 eV, as a mean over polarisations. No transition at that point up to 3.0 eV higher has a mean Kane energy of 1 eV. But absorption is strong just above that gap, so the transition across the least direct gap doesn't describe the edge.", "Some polarisation reaches 1 per μm at 0.74 eV, and at 1.06 eV all of them do, a spread of 0.32 eV. The first polarisation lies at 23° from b and the last at 12° from a, 85° apart.", "Up to 8 eV, the mean ε₂, smoothed by 0.1 eV, has 5 peaks, of which the lowest in energy and the most prominent are 20 at 0.9 eV, 0.55 at 3.3 eV, 0.93 at 4.4 eV and 3.6 at 7.7 eV.", "Light of 589 nm lies above the direct gap, so the index there is the real part of a complex one, which we haven't tested and which can change fast with the wavelength. The mean index rises by 0.1835 from 656 to 486 nm, for an Abbe number of 2.5, which doesn't count, since the crystal absorbs at or near those wavelengths.", "The mean indices, the absorption, its onsets and the efficiency are from n and k averaged over the three principal polarisations, whose permittivities are the eigenvalues of the complex tensor. The electronic permittivity is the mean of those eigenvalues in the static limit, and so needn't be the mean index squared. At 589 nm the three polarisations have indices of 0.69, 1.83 and 1.86, and coefficients 4πk/λ of 15, 0.60 and 1.5 per μm. The onsets that are given for single polarisations are for linear ones, which needn't be these. Where the polarisations differ much, a real film or powder can be far from their mean, depending on its grains' size and orientation. Strong transitions at lower photon energies push at least one polarisation's ε₁ near or below zero there. Local fields and those transitions' lifetimes would move and weaken that resonance, so the values at this wavelength are only rough.", "Sunlight (AM1.5G) offers 58.3 mA/cm² above the band gap of 0.74 eV, of which a film 500 nm thick on a mirror, with no reflection at its front, absorbs 58.0. With only the radiative loss of a perfect absorber with that gap, a film's efficiency would be 24.6%. That is as uncertain as the absorption near the edge.", "Part of the solar current comes from photon energies at which a polarisation has a negative ε₁, and a flat face would reflect over 90% of its light. Leaving those k out would lower the efficiency from 24.6 to 20.6%.", "The shift exceeds the gap that it corrects, so the strength of the absorption near the edge is uncertain. Where that absorption is strong, the index is uncertain too, even at long wavelengths. In a magnet one shift for all transitions is crude, and those within an ion's own shell, which colour many such crystals, are missing.", "The remaining notes are on the crystal's structure and ground state.", "The crystal's relaxation moved far from the starting structure.", "In r²SCAN+rVV10, a gap as narrow as this crystal's is often half the real one, or less."]}, "run_times": {"this_property": ["HSE06 single point with band energies, 2 runs (24 atoms, 12 k-points, spin-polarised): 40 s (bands at 7 k-points) and 78 s (bands at 11 k-points) on 32 vCPUs.", "PBEsol+U single point (24 atoms, 8 k-points, spin-polarised): 17 s on 4 vCPUs (AMD EPYC).", "HSE06 single point (24 atoms, 12 k-points, spin-polarised): 1.9 min on 32 vCPUs (AMD EPYC).", "r²SCAN+rVV10 single point with independent-particle optics (24 atoms, 144 k-points, 236 bands, k·p interpolation between the k-points, spin-polarised): 3.6 min on 16 vCPUs (Intel Xeon).", "r²SCAN+rVV10 single point with independent-particle optics (24 atoms, 144 k-points, 1 k-point for the optics, 31 empty bands, spin-polarised): 4.1 min on 16 vCPUs (Intel Xeon).", "Together these used 4.1 vCPU-hours."]}}